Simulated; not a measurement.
{"formula": "C4H8N2NiO6", "space_group": "P2_1/c", "property": "effective masses", "method": {"name": "r²SCAN+U+rVV10 without spin–orbit coupling or phonons, as the bare bands' conductivity masses, averaged over each edge's carriers at 300 K", "program": "The DFT code and BoltzTraP2 26.3.1"}, "notes": ["The layers lie in the bc plane.", "A carrier's mass is the harmonic mean over directions.", "The distance to the next band is the least at one k-point, among the states within 0.1 eV of the edge.", "The moments are held in their order, which a real crystal may have lost at 300 K. Another order, even of nearly the same energy, can halve or double a heavy mass.", "These masses can depend strongly on the U, and with the same U two codes differed by a quarter in one of our tests. Real carriers in such a crystal may hop as small polarons, which are left out.", "Coordinates of k are in the reciprocal axes of the conventional cell.", "The remaining notes are on the crystal's structure and ground state.", "In our tests on oxides of divalent Mn or Ni, the gap in r²SCAN with a U was mostly too narrow, by up to 1.8 eV.", "r²SCAN+U+rVV10 can choose the wrong magnetic order, or give one to a crystal that really has none."], "caution": "Some of these results are doubtful; see the notes after them.", "structure": {"cell": {"a": 7.279, "b": 7.936, "c": 8.267, "beta": 117.42}, "sites": [["N", "4e", 0.3561, 0.0882, 0.7525], ["H", "4e", 0.1018, 0.725, 0.8293], ["H", "4e", 0.2428, 0.1355, 0.6322], ["H", "4e", 0.3222, 0.0521, 0.8542], ["H", "4e", 0.418, 0.6235, 0.8269], ["Ni", "2a", 0, 0, 0], ["C", "4e", 0.0042, 0.2, 0.289], ["C", "4e", 0.4494, 0.584, 0.7148], ["O", "4e", 0.0471, 0.2449, 0.9456], ["O", "4e", 0.0776, 0.0666, 0.2614], ["O", "4e", 0.3054, 0.5373, 0.5659]], "relaxed_in": "r²SCAN+U+rVV10 (U = 2.4 eV on Ni)", "starting_structure": "a measured one from the Crystallography Open Database"}, "values": {"electron_mass_mₑ": 6.3, "electron_masses_by_direction_mₑ": {"at 2° from a": 4.2, "along b": 7.0, "at 2° from the normal to the ab plane": 10}, "electron_mass_within_layers_mₑ": 7.3, "electron_density_of_states_mass_mₑ": 6.6, "effective_density_of_conduction_states_at_300_K_per_cm3": 4.3e+20, "conduction_bottom_at": "zone-boundary point k = (0.5, 0, 0)", "distance_to_the_next_conduction_band_of_its_spin_eV": 0.0, "hole_mass_mₑ": 14, "hole_masses_by_direction_mₑ": {"at 13° from c": 7.4, "along b": 22, "at 13° from the normal to the bc plane": 34}, "hole_mass_within_layers_mₑ": 11, "hole_density_of_states_mass_mₑ": 13, "effective_density_of_valence_states_at_300_K_per_cm3": 1.2e+21, "valence_top_at": "zone-boundary point k = (0, 0.5, 0)", "distance_to_the_next_valence_band_of_its_spin_eV": 0.21}, "ground_state": {"method": "r²SCAN+U+rVV10", "program": "dft", "energy_above_hull_meV_per_atom": 123, "magnetic_order": "antiferromagnetic"}, "notes_on_the_results": {"on_the_method": {"known_error": "We have no test on magnets or on bands as narrow as its electrons' and holes', whose masses depend strongly on the functional and the U, and whose real carriers often hop as small polarons."}}, "run_times": {"this_property": ["r²SCAN+U+rVV10 single point with band energies, 5 runs (42 atoms, 96 k-points, spin-polarised): from 50 s (bands at 61 k-points) to 82 s (bands at 320 k-points) on 16 vCPUs (AMD EPYC), summing to 5.7 min.", "BoltzTraP2, band interpolation and Boltzmann transport (42 atoms, 16 bands, 590 irreducible k-points): 7 s on 4 vCPUs (AMD EPYC).", "Together these used 91 vCPU-minutes."]}}